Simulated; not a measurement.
{"formula": "FeOF", "space_group": "P2_1/c", "property": "altermagnetism and spin splitting", "method": {"name": "r²SCAN+U (U = 2.5 eV on Fe)", "program": "dft", "known_error": "Its classing of a given order agreed with a second analysis for all 137 antiferromagnets in our tests, and r²SCAN overstated the largest splitting by 40% in the one metal that we set against photoemission (Yang et al., arXiv:2405.12575)."}, "notes": ["The remaining notes are on the crystal's structure and ground state.", "In our tests on oxides, the gap in r²SCAN with a U missed measured ones by 0.5 eV on average, and was about as often too wide as too narrow.", "r²SCAN+U can choose the wrong magnetic order, or give one to a crystal that really has none."], "caution": "The crystal's structure or ground state is in some doubt; see the notes after the results.", "values": {"is_altermagnet": true, "largest_spin_moment_within_a_sphere_μB": 3.81, "wave_type": "d", "mean_splitting_in_the_top_1_eV_of_filled_states_eV": 0.072, "mean_splitting_in_the_bottom_1_eV_of_empty_states_eV": 0.023, "largest_splitting_in_those_filled_states_eV": 0.373, "is_clearly_below_other_sorts_of_order": true, "best_other_order_less_best_altermagnet_meV_per_magnetic_atom": 12}, "measured": ["Measured on FeOF (P42/mnm): ordered moment 4.8 μB (for Fe, 4.2 K)."], "structure": {"cell": {"a": 5.016, "b": 4.632, "c": 5.666, "beta": 91.19}, "sites": [["Fe", "4e", 0.219, 0.0263, 0.1667], ["O", "4e", 0.0817, 0.2257, 0.8891], ["F", "4e", 0.4241, 0.7353, 0.3734]], "relaxed_in": "r²SCAN+U (U = 2.5 eV on Fe)", "starting_structure": "a calculated one from the Materials Project"}, "ground_state": {"method": "r²SCAN+U", "program": "dft", "energy_above_hull_meV_per_atom": 14, "magnetic_order": "antiferromagnetic"}, "notes_on_the_results": {"notes": ["In the calculated order, spins are parallel out to 2.88 Å, and opposed in all of the Fe–Fe pairs at 3.34 Å and in none at 3.43 Å. The real crystal's pattern can be another.", "It is an altermagnet, of d-wave type. No translation or inversion takes one spin's atoms to the other's, but a twofold screw rotation does. So the two spins' bands are split, with a sign that changes across two surfaces through Γ. Of the orders that were searched, the best that isn't an altermagnet lies 12 meV per Fe higher. That compares the best order of each sort on the structure and k-points of the search's rougher runs, and so leaves out what each gains by relaxing. An order that alternates from cell to cell is no altermagnet. For each of the 7 distinct ways to double the cell, the one that is most like this order was also run, with no atom moved from this order's own relaxed structure. The lowest of those, which alternates across the (100) planes, lies 13 meV per Fe higher. The energy that is given for the best other order counts the lowest of the doubled cells too.", "The splittings leave out spin–orbit coupling, and are between each band and the same band of the other spin at its k-point. A mean splitting is over a mesh of 1,009 k-points that is skewed to keep off the planes where symmetry allows no splitting. The largest splitting found in the top 1 eV of the filled states is 0.37 eV, between −0.61 and −0.24 eV from the valence top, at a point near k = (0.28, 0.19, −0.31). Bands are paired in order of energy, which understates a splitting where they cross. Here k is in the reciprocal axes of the conventional cell.", "The remaining notes are on the crystal's structure and ground state.", "Another structure of this formula, one from the Materials Project in space group P4_2/m, lies 12 meV per atom below the crystal."]}, "run_times": {"this_property": ["r²SCAN+U single point with band energies (12 atoms, 300 k-points, bands at 504 k-points, spin-polarised): 18 s on 16 vCPUs (AMD EPYC).", "r²SCAN+U single point, 8 runs (spin-polarised): from 9 s to 23 s (both of those: 24 atoms, 96 k-points) on 16 vCPUs (AMD EPYC), summing to 2.1 min.", "Together these used 38 vCPU-minutes."]}}